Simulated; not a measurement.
{"material": "P4/mmm MnPt(001) on Fm-3m ThSe(100)", "family": "joints between two conductors", "design": {"substrate": "ThSe", "film": "MnPt", "fit": 1}, "method": "One abrupt interface between two stoichiometric slabs in vacuum, at 0 K, with the film strained to the substrate. Indices are on the axes of each space group's standard setting. Each crystal was relaxed beforehand in r²SCAN+rVV10 in VASP. The learned potential PET-MAD ranked its faces and endings, and with D3 chose the arrangement, and but for magnetic metals and some other magnets set the film's thinning and inner displacements and each slab's far face, which DFT holds as they are. r²SCAN+rVV10 in our DFT code (PAW, 480 eV, dipole correction) relaxed up to 6 Å on each side of the interface, and the same atoms of each slab alone, for up to three pairs of endings. The values are those of the pair with the highest work of separation less the cost of its two cuts, which is the potential's less what the bare slabs gain in DFT.", "check_against_measurements": {"summary": "The works were compared with published values for 30 pairs. The 6 pairs of solid elements, whose values rest on estimated surface energies, were 0.27 J/m² off (root mean square), but the 24 of a metal on a carbide, nitride or boride, mostly measured as liquid drops and then raised by 28% (the median by which the solid metals' calculated surface energies exceed their liquids' measured surface tensions), were 1.3 J/m² too high on average, and their differences hardly beat predicting none (1.15 against 1.26 J/m²). The work functions of 41 faces, nearly all of elements, were 0.31 eV off, and 0.11 eV too low on average. Works between other compounds, and the distance, are unchecked. About a fifth of the library was added after this comparison: most of its magnets, ordered alloys and semimetals, every crystal of over 24 atoms, and those with Pr, Nd or a noble gas.", "properties": {"work of separation": {"bar": "missed, with an error in a change of 1.18 J/m², against a bar of 0.45 and 1.44 for predicting no change", "least_change_taken_as_resolved": "1.45 J/m²"}, "contact potential": {"bar": "missed, with an error in a change of 0.41 eV, against a bar of 0.30 and 0.82 for predicting no change", "least_change_taken_as_resolved": "0.45 eV"}}}, "warnings": ["r²SCAN often makes a magnetic metal's moments too large, as it may MnPt's.", "Nothing tests how far the two crystals would react in time, or whether this interface could be grown. Other faces, endings or oxygen contents can give very different values."], "caution": "Some of these results are doubtful; see the notes after them.", "substrate": {"formula": "ThSe", "space_group": "Fm-3m", "lattice_lengths_A": [5.926, 5.926, 5.926], "face": "(100)", "cells_in_the_ending": 1, "outer_planes_before_relaxing": "ThSe, ThSe at 3.0 Å", "on_the_relaxed_bare_face": "each element's outermost atom lies at a depth of 0.0 Å for Se and 0.6 Å for Th", "bare_work_function_eV": 2.68}, "film": {"formula": "MnPt", "space_group": "P4/mmm", "lattice_lengths_A": [2.826, 2.826, 3.649], "face": "(001)", "cells_in_the_ending": 1, "outer_planes_before_relaxing": "Pt₂, Mn₂ at 1.8 Å", "on_the_relaxed_bare_face": "each element's outermost atom lies at a depth of 0.0 Å for Pt and 1.6 Å for Mn", "note": "The lattice lengths are the unstrained crystal's, and the bare levels the strained film's.", "bare_work_function_eV": 5.26}, "fit": "1 cell of MnPt(001) on 1 of ThSe(100), with [1-10] along [011], in 17.6 Å² and 24 atoms; the film is strained by +4.9% and +4.9% in the plane and −5.4% along its normal", "values": {"work_of_separation_J_per_m2": 3.47, "shortest_distance_across_A": 2.93, "contact_potential_eV": 2.57}, "standard_errors": {}, "definitions": {"work_of_separation_J_per_m2": "The energy to part the interface into two relaxed slabs, with the film still strained.", "shortest_distance_across_A": "The shortest distance between an atom of the substrate and one of the film.", "contact_potential_eV": "The film's work function less the substrate's, on the bare faces that join."}, "search": ["the learned potential PET-MAD, with D3's dispersion, relaxed 32 placings of 2 pairs of endings, and has a work of separation of 3.13 J/m² for this one", "ThSe ends, before relaxing and in one cell of its face, in ThSe, ThSe at 3.0 Å", "MnPt ends, before relaxing and in one cell of its face, in Pt₂, Mn₂ at 1.8 Å", "the potential has no spin, and was given V in place of Mn", "in the search, magnetic MnPt kept its bulk's structure throughout"], "other_endings": ["in the same DFT with MnPt ending in Mn₂, Pt₂ at 1.8 Å, which ranks 2.23 J/m² behind: contact potential +1.52 eV and work of separation 1.45 J/m², with a bare work function of 4.20 eV for MnPt and Mn–Se nearest across (its joined cell's furthest atom, of Se, moved 0.23 Å)"], "bonding": "shortest distance across 2.93 Å (Pt–Th, the film's atom first); contacts within 1.17 times their covalent radii and 0.7 Å of both atoms' shortest: Pt–Th 22.8 per nm² at 2.93–2.94 Å", "magnetism": ["bulk MnPt is antiferromagnetic, with 4.0 µB on Mn, which came lowest from 6 collinear starts in VASP's r²SCAN before it was relaxed, by 72 meV for each magnetic atom; longer and non-collinear orders weren't tried, and the real crystal's may differ", "in our DFT code's spheres, which differ from VASP's, its magnetic atoms nearest the interface have 4.1 µB on Mn, against 4.0 µB on Mn at the bare face; inside the slab they have 4.1 µB on Mn", "MnPt's cells are counted as magnetic ones, and its slab's moments needn't cancel", "with spins started as in the bulk, the joined cell has −0.1 µB, and its parts 0.0"], "moments_of_the_structures_atoms_bohr_magnetons": [0.0, -0.0, 0.0, 0.0, 0.0, 0.0, -0.03, 0.01, 4.36, -4.36, 0.0, 0.0, 4.12, -4.12, -0.0, -0.0, 4.11, -4.12, -0.01, -0.01, 4.07, -4.14, 0.01, 0.01], "structure": {"cell_A": [[4.191, 0.0, 0.0], [0.0, 4.191, 0.0], [0.0, 0.0, 38.4]], "symbols": "Th Se Th Se Th Se Th Se Mn Mn Pt Pt Mn Mn Pt Pt Mn Mn Pt Pt Mn Mn Pt Pt", "substrate_atoms": 8, "positions_from_the_learned_potential_A": [[2.12, 2.02, 7.58], [0.02, 4.12, 6.97], [0.01, 4.16, 10.07], [2.11, 2.06, 10.43], [2.1, 2.08, 13.29], [0.0, 4.17, 13.37], [4.18, 4.18, 17.23], [2.09, 2.08, 16.19], [2.08, 2.06, 31.43], [4.18, 4.16, 31.43], [2.08, 4.16, 29.7], [4.18, 2.06, 29.7], [2.08, 2.06, 27.97], [4.18, 4.16, 27.97], [2.08, 4.16, 26.25], [4.18, 2.06, 26.25], [2.08, 2.06, 24.52], [4.18, 4.16, 24.52], [2.08, 4.16, 22.79], [4.18, 2.06, 22.79], [2.08, 2.06, 21.07], [4.18, 4.16, 21.07], [2.08, 4.16, 19.34], [4.18, 2.06, 19.34]], "relaxed_positions_A": [[2.12, 2.02, 7.58], [0.02, 4.12, 6.97], [0.01, 4.16, 10.07], [2.11, 2.06, 10.43], [2.1, 2.08, 13.26], [0.0, 4.18, 13.37], [4.19, 4.17, 17.29], [2.09, 2.07, 16.13], [2.09, 2.06, 31.43], [4.18, 4.16, 31.43], [2.09, 4.16, 29.7], [4.18, 2.06, 29.7], [2.09, 2.06, 27.97], [4.18, 4.16, 27.97], [2.09, 4.16, 26.25], [4.18, 2.06, 26.25], [2.09, 2.06, 24.52], [4.18, 4.16, 24.52], [2.09, 4.16, 22.79], [4.18, 2.06, 22.79], [2.09, 2.06, 21.07], [4.18, 4.16, 21.11], [2.09, 4.16, 19.35], [4.18, 2.06, 19.35]], "largest_force_eV_per_A": 0.063}, "notes_on_the_results": {"warnings": ["In the joined cell, through much of the slab of ThSe, some distances between neighbours have changed by about 0.3 Å beyond any strain, so it may no longer have the structure that is named."]}, "run_times": ["structure search with the learned potential PET-MAD and D3 (24 atoms): 74 s on 16 vCPUs (AMD EPYC).", "r²SCAN+rVV10 relaxation of a slab in our DFT code, 4 runs (8 to 24 atoms): 18 to 211 s each on 16 vCPUs (AMD EPYC).", "r²SCAN+rVV10 single point of a slab in our DFT code, 5 runs (8 to 24 atoms): 9 to 77 s each on 16 vCPUs (AMD EPYC).", "r²SCAN+rVV10 relaxation of a slab in our DFT code (24 atoms): 197 s on 16 vCPUs (AMD EPYC)."]}